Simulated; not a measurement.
{"formula": "YRh2Ga5", "space_group": "Immm", "property": "relaxed structure and formation energy", "method": {"name": "r²SCAN", "program": "dft", "known_error": "On alloys and other crystals with few anions or none in our tests, it missed measured formation enthalpies by 0.05 eV per atom and volumes by 1.5% on average. Its competing phases and elements may have used any of our builds. Put on one zero, their energies agreed within 0.13 meV per atom in nine of ten, but about one magnetic run in fifty ended in another state."}, "notes": ["A learned potential took the relaxation's first steps, and DFT finished it. No distortion of lower symmetry was looked for, except any that an order of spins or orbitals brings, so the crystal may be unstable against one.", "The hull is built from a list of measured and predicted phases of these elements, in the same method. Most of those were relaxed by a learned potential and then loosely by DFT, which in a few left the potential's cell as it was.", "In our tests the cohesive energies of 22 transition metals missed by 0.4 eV per atom on average, and a compound carries its elements' errors in proportion.", "The states at the Fermi level are averaged over about 0.1 eV.", "A label such as Ga1 counts that element's sites, in the structure's order.", "The formation energy is relative to hcp Y (ferromagnetic in r²SCAN, unlike the real metal; the moments lower that metal by about 40 meV per Y atom), fcc Rh and α-Ga.", "Our list of phases has no other structure of this formula, so none was compared."], "structure": {"cell": {"a": 3.898, "b": 7.146, "c": 9.938}, "sites": [["Y", "2a", 0, 0, 0], ["Rh", "4j", 0.5, 0, 0.2581], ["Ga", "2d", 0.5, 0, 0.5], ["Ga", "8l", 0, 0.1959, 0.3547]], "relaxed_in": "r²SCAN", "before_relaxation": {"source": "a calculated one from the Alexandria database", "space_group": "Immm", "cell": {"a": 3.797, "b": 7.458, "c": 10.006}, "sites": [["Y", "2a", 0, 0, 0], ["Rh", "4j", 0.5, 0, 0.255], ["Ga", "2d", 0.5, 0, 0.5], ["Ga", "8l", 0, 0.1993, 0.3548]]}}, "values": {"formation_energy_eV_per_atom": -0.635, "energy_above_hull_meV_per_atom": 127, "cohesive_energy_eV_per_atom": 4.28, "band_gap_eV": 0.0, "states_at_fermi_level_per_eV_per_atom": 0.38, "unenhanced_sommerfeld_coefficient_mJ_per_K2_per_mol_of_atoms": 0.9, "density_g_per_cm3": 7.72, "volume_Å3_per_atom": 17.3, "magnetic_order": "none", "dimensions_of_bonding": 3, "is_polar": false, "nearest_neighbours_Å": {"Rh–Ga": 2.4, "Y–Rh": 3.22}, "neighbours": {"Y": "4 Rh at 3.22 Å, 14 Ga (8 at 3.26, 2 at 3.57 and 4 at 3.79 Å) and 2 Y at 3.90 Å", "Rh": "7 Ga (1 at 2.40, 2 at 2.45 and 4 at 2.58 Å) and 2 Y at 3.22 Å", "Ga1": "2 Rh at 2.40 Å (180° apart), 8 Ga at 2.80 Å and 2 Y at 3.57 Å", "Ga2": "3 Rh (1 at 2.45 and 2 at 2.58 Å), 6 Ga (3 at 2.80, 1 at 2.89 and 2 at 2.95 Å) and 2 Y at 3.26 Å"}, "shortest_distances_of_other_pairs_Å": {"Rh–Rh": 3.9}, "lowest_mixture_of_other_formulas": [{"formula": "Y2Rh3Ga9", "space_group": "Cmcm", "share_of_atoms": 0.875, "formation_energy_eV_per_atom": -0.766, "structure_is_from": "the Materials Project"}, {"formula": "RhGa", "space_group": "Pm-3m", "share_of_atoms": 0.125, "formation_energy_eV_per_atom": -0.727, "structure_is_from": "the Materials Project"}], "energy_above_that_mixture_meV_per_atom": 127}, "notes_on_the_results": {"notes": ["No lower state came from starting with parallel or opposed spins."]}, "run_times": {"relaxation_and_ground_state": ["The learned potential PET-MAD, first guess at the structure, which DFT may not use (8 atoms): 9 s on 4 vCPUs (AMD EPYC).", "r²SCAN single point, 7 runs (8 atoms): from 10 s (72 k-points, spin-polarised) to 25 s (288 k-points, spin-polarised, light settings) on 4 vCPUs (Intel Xeon), summing to 2.0 min.", "r²SCAN single point, 4 runs (16 atoms, 144 k-points, spin-polarised, light settings): 6 to 18 s each on 16 vCPUs, summing to 47 s.", "r²SCAN relaxation, 2 runs (8 atoms): 11 s (640 k-points, 5 steps) and 19 s (288 k-points, 9 steps) on 16 vCPUs (Intel Xeon).", "r²SCAN single point with band energies (8 atoms, 320 k-points, bands at 286 k-points): 18 s on 16 vCPUs (Intel Xeon).", "Together these used 34 vCPU-minutes."]}}